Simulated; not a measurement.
{"formula": "HfFeRuSi", "space_group": "F-43m", "property": "relaxed structure and formation energy", "method": {"name": "r²SCAN", "program": "dft", "known_error": "On alloys and other crystals with few anions or none in our tests, it missed measured formation enthalpies by 0.05 eV per atom and volumes by 1.5% on average. Its competing phases and elements may have used any of our builds. Put on one zero, their energies agreed within 0.13 meV per atom in nine of ten, but about one magnetic run in fifty ended in another state."}, "notes": ["A learned potential took the relaxation's first steps, and DFT finished it. No distortion of lower symmetry was looked for, except any that an order of spins or orbitals brings, so the crystal may be unstable against one.", "The values with spin–orbit coupling rest on a further run, with no atom moved. All the others leave it out.", "The hull is built from a list of measured and predicted phases of these elements, in the same method. Most of those were relaxed by a learned potential and then loosely by DFT, which in a few left the potential's cell as it was.", "In our tests the cohesive energies of 22 transition metals missed by 0.4 eV per atom on average, and a compound carries its elements' errors in proportion.", "Our list of phases has no other structure of this formula, so none was compared.", "r²SCAN puts the magnetic metals Cr, Fe and Co too low in energy beside many of their compounds, so one that has been made can seem unstable, most of all where that element is among its competing phases. In our tests, the formation energies of CoSb, Co₂P, Zr₂Co, HfCo₂, FeGe, FeSi and Cr₃Si lay about 0.1 to 0.2 eV per atom above measured ones, but those of Pt's alloys with Cr or Fe (CrPt₃, FePt, FePt₃ and Fe₃Pt) lay about as far below.", "In an intermetallic compound, boride, carbide or silicide of a transition metal, the gap in r²SCAN can be too wide as well as too narrow."], "caution": "Some of these results are doubtful; see the notes after them.", "values": {"formation_energy_eV_per_atom": -0.547, "energy_above_hull_meV_per_atom": 198, "cohesive_energy_eV_per_atom": 6.04, "band_gap_eV": 0.57, "gap_is_direct": false, "least_direct_gap_eV": 0.63, "density_g_per_cm3": 11.07, "volume_Å3_per_atom": 13.63, "magnetic_order": "none", "formation_energy_with_spin_orbit_eV_per_atom": -0.552, "band_gap_with_spin_orbit_eV": 0.56, "least_direct_gap_with_spin_orbit_eV": 0.62, "dimensions_of_bonding": 3, "is_polar": false, "nearest_neighbours_Å": {"Fe–Si": 2.61, "Hf–Fe": 2.61, "Hf–Ru": 2.61}, "neighbours": {"Hf": "4 Ru at 2.61 Å, 4 Fe at 2.61 Å and 6 Si at 3.01 Å", "Fe": "4 Hf at 2.61 Å, 4 Si at 2.61 Å and 6 Ru at 3.01 Å", "Ru": "4 Hf at 2.61 Å, 4 Si at 2.61 Å and 6 Fe at 3.01 Å", "Si": "4 Fe at 2.61 Å, 4 Ru at 2.61 Å and 6 Hf at 3.01 Å"}, "lowest_mixture_of_other_formulas": [{"formula": "HfRuSi", "space_group": "Ima2", "share_of_atoms": 0.75, "formation_energy_eV_per_atom": -0.994, "structure_is_from": "the Materials Project"}, {"formula": "Fe", "share_of_atoms": 0.25}], "energy_above_that_mixture_meV_per_atom": 198}, "structure": {"cell": {"a": 6.019}, "sites": [["Hf", "4a", 0, 0, 0], ["Fe", "4c", 0.25, 0.25, 0.25], ["Ru", "4d", 0.75, 0.75, 0.75], ["Si", "4b", 0.5, 0.5, 0.5]], "relaxed_in": "r²SCAN", "before_relaxation": {"source": "a calculated one from the Open Quantum Materials Database", "space_group": "F-43m", "cell": {"a": 6.063}, "sites": [["Hf", "4a", 0, 0, 0], ["Fe", "4c", 0.25, 0.25, 0.25], ["Ru", "4d", 0.75, 0.75, 0.75], ["Si", "4b", 0.5, 0.5, 0.5]]}}, "notes_on_the_results": {"notes": ["With a gap as narrow as this crystal's, r²SCAN can put the wrong valley lowest, as it does in Ge.", "The formation energy is relative to hcp Hf, ferromagnetic bcc Fe, hcp Ru and diamond Si.", "No moments survive from a start with parallel spins.", "The band gap is indirect, from Γ to X. The least direct gap lies at Γ."]}, "run_times": {"relaxation_and_ground_state": ["The learned potential PET-OMat, first guess at the structure, which DFT may not use (4 atoms): 8 s on 4 vCPUs (AMD EPYC).", "r²SCAN single point, 4 runs (4 atoms): from 5 s (6×6×6 k-mesh) to 7 s (6×6×6 k-mesh, spin-polarised) on 4 vCPUs (AMD EPYC), summing to 24 s.", "r²SCAN relaxation (4 atoms, 7×7×7 k-mesh, 4 steps): 7 s on 4 vCPUs (AMD EPYC).", "r²SCAN single point with band energies, 2 runs (4 atoms, 432 k-points): 5 s (bands at 6 k-points) and 8 s (bands at 84 k-points) on 4 vCPUs (AMD EPYC).", "r²SCAN+SOC single point with band energies (4 atoms, 6×6×6 k-mesh, bands at 8 k-points): 7 s on 4 vCPUs (AMD EPYC).", "Together these used 3.9 vCPU-minutes."]}}